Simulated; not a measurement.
{"formula": "CaTiSiO5", "space_group": "C2/c", "property": "point defect", "of": {"defect": "Fe on Ti's site"}, "method": {"name": "HSE06 supercell at one k-point, with the atoms held where r²SCAN left them after a search in PBEsol, and corrected for its size", "program": "VASP 6.6.1, with our DFT code for the band gap and the permittivities, and pydefect 0.10.1 for the correction", "known_error": "Twelve levels of V to Ni in five semiconductors, none an oxide or halide, lay 0.2 eV too near the valence band on average and up to 0.75."}, "notes": ["Charges from +2 to −4 were calculated, in a supercell of 80 atoms whose images lie 9.9 Å apart. There, at one mean-value k-point, away from Γ, VASP relaxed 34 defect structures with PBEsol, and then, with r²SCAN, the best at each charge that the defect held. A relaxation stops, often at its first step in the second functional, once it is predicted to gain under 4 meV more in the first or 8 meV in the second, and that gain is counted. One that runs out of steps may have up to 50 meV left. The size correction (after Kumagai and Oba) uses a static permittivity of 13 to 191 by axis.", "VASP then ran HSE06 on five of the defect's structures and on the perfect cell, with the atoms held. Those are the states that were stable in r²SCAN or might become so, with any other spin that lay lowest in PBEsol but that neither of the two could hold, and the hybrid hasn't tested any other charge. The valence-band top is the perfect cell's highest level, moved by r²SCAN's step from its k-point to the true top, and the gap of 4.7 eV is HSE06's by our DFT code.", "Where Fe has a partly filled d or f shell, its levels are less sure, since its structures and spins come from semilocal functionals, and a hybrid too can misplace such a shell.", "Only the nearest neighbours are listed, so longer bonds may be left out.", "The remaining notes are on the crystal's structure and ground state.", "A measured crystal that otherwise matches it is reported with a distortion to a lower symmetry, which the calculated one lacks.", "In a wide-gap oxide of Ti, V, Nb, Ta, Mo or W, the gap in r²SCAN is typically 0 to 15% below the measured edge of absorption, by our tests."], "caution": "Some of these results are doubtful; see the notes after them.", "values": {"host_band_gap_eV": 4.69, "stable_charges": null, "transition_levels": [{"charges": "+2/+1", "above_valence_band_eV": null, "below_conduction_band_eV": null}, {"charges": "+1/0", "above_valence_band_eV": 0.73, "below_conduction_band_eV": 3.96}, {"charges": "0/-1", "above_valence_band_eV": 1.6, "below_conduction_band_eV": 3.09}, {"charges": "-1/-2", "above_valence_band_eV": 4.25, "below_conduction_band_eV": 0.44}]}, "structure": {"cell": {"a": 6.574, "b": 8.697, "c": 7.038, "beta": 113.81}, "sites": [["Ca", "4e", 0, 0.3296, 0.25], ["Ti", "4a", 0, 0, 0], ["Si", "4e", 0, 0.681, 0.25], ["O", "4e", 0, 0.0702, 0.25], ["O", "8f", 0.1013, 0.2125, 0.6169], ["O", "8f", 0.1853, 0.4352, 0.9102]], "relaxed_in": "r²SCAN", "starting_structure": "a calculated one from the Materials Project"}, "ground_state": {"method": "r²SCAN", "program": "our DFT code", "energy_above_hull_meV_per_atom": 0, "magnetic_order": "none"}, "notes_on_the_results": {"notes": ["The study in r²SCAN has these doubts. At a charge of +2, but for the move of the valence-band top to HSE06's, holes are bound hardly more deeply than in the perfect crystal, if at all, and may lie on the host. So that charge isn't counted. Whether a charge more positive than +1 is stable isn't known, since that turns on an energy that this method can't give. The hybrid ran only on its structures, so a level beside a charge of +2 isn't settled here either.", "As the Fermi level rises through the gap, the defect's charge seems to go from +2 to +1, then 0, then −1, then −2. (+2/+1) isn't settled, and came out 0.60 eV above the valence-band top and 4.08 eV below the conduction-band bottom. (+1/0) lies 0.73 eV above the valence-band top and 3.96 eV below the conduction-band bottom. (0/−1) lies 1.60 eV above the valence-band top and 3.09 eV below the conduction-band bottom. (−1/−2) lies 4.25 eV above the valence-band top and 0.44 eV below the conduction-band bottom.", "Counting from the valence-band top, the study from r²SCAN's energies, in the same gap, has (+2/+1) at 0.69 eV; (+1/0) at 1.48 eV; (0/−1) at 2.30 eV; (−1/−2) at 4.18 eV. Not all of that study's levels are settled.", "At a charge of −2, with four unpaired electrons and 94% of the atoms' spin on one Fe, it has 6 O at 1.92 to 2.12 Å, where Ti had 6 O at 1.86 to 2.02 Å. At a charge of −1, with five unpaired electrons and 87% of the atoms' spin on one Fe, it has 6 O at 1.89 to 2.08 Å, where Ti had 6 O at 1.86 to 2.02 Å. At a charge of 0, with four unpaired electrons and 89% of the atoms' spin on one Fe, it has 6 O at 1.76 to 2.08 Å, where Ti had 6 O at 1.86 to 2.02 Å. At a charge of +1, with three unpaired electrons and 80% of the atoms' spin on one Fe, it has 6 O at 1.76 to 1.95 Å, where Ti had 6 O at 1.86 to 2.02 Å. At a charge of +2, with two unpaired electrons and 60% of the atoms' spin on one Fe, it has 6 O at 1.74 to 1.94 Å, where Ti had 6 O at 1.86 to 2.02 Å.", "At a charge of +2, HSE06 leaves a force of 2.7 eV/Å, net of any in the perfect cell, on an atom, so that state might gain up to some tenths of an eV by relaxing.", "In r²SCAN another spin lay about as low at a charge of +2. The hybrid may not have been run with that spin, so such a charge may be more stable than it seems here.", "In the study in r²SCAN, the last electron at a charge of −2 is bound hardly more deeply, if at all, than one that traps itself in the perfect crystal, which gains 0.60 eV with its self-interaction avoided. So it may belong or pass to the host, and that charge may not be stable. In such a compound of Ti, HSE06's gap may be too wide as well as too narrow, and the levels' depths err with it."]}, "run_times": {"this_property": ["Our DFT code, r²SCAN single point (16 atoms, 48 k-points): 8 s on 4 vCPUs (AMD EPYC).", "Our DFT code, HSE06 single point with band energies (16 atoms, 30 k-points, bands at 5 k-points): 61 s on 16 vCPUs (AMD EPYC).", "Our DFT code, r²SCAN single point with band energies (16 atoms, 120 k-points, bands at 4 k-points): 12 s on 4 vCPUs (AMD EPYC).", "Our DFT code, r²SCAN DFPT Γ-point phonons, permittivity and Born charges with their ground state (16 atoms, 48 k-points, further k-points of its own for the field's response): 27 s on 16 vCPUs (AMD EPYC).", "Our DFT code, r²SCAN DFPT Γ-point phonons with their ground state (16 atoms, 245 k-points): 56 s on 16 vCPUs (AMD EPYC).", "pydefect, finite-size charge corrections, 38 runs: 2 to 5 s each on 4 vCPUs, summing to 2.2 min.", "Its runs, timed or not, include those on the perfect crystal, and the semilocal search for the defect's structures."]}}